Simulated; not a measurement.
{"formula": "KTbO2", "space_group": "R-3m", "property": "electric field gradients and quadrupole couplings", "method": {"name": "r²SCAN", "program": "our DFT code", "known_error": "In our tests on 74 crystals, 83 quadrupole couplings of various elements lay typically 10% from the measured ones, and within 25% four times in five, though small ones can be far off."}, "notes": ["The gradients are for atoms at rest. Vzz is the tensor's principal value of largest size. A coupling is the size of eQVzz/h, for the isotope's tabulated quadrupole moment Q (Stone, IAEA, INDC(NDS)-0833, 2021).", "Any hyperfine field from the 4f moments of Tb is left out.", "The remaining notes are on the crystal's structure and ground state.", "Tb is calculated as trivalent, with its 4f electrons held in the core, so their moment and levels are left out. Its PAW file is pslibrary's, regenerated with an added f projector that was set by agreement with VASP.", "Tb's filled 4f level can really lie above the anions' bands, and narrow the gap greatly.", "The gap in r²SCAN is usually too narrow, unless a real 4f level lies inside it."], "structure": {"cell": {"a": 3.477, "c": 18.604}, "sites": [["K", "3a", 0, 0, 0], ["Tb", "3b", 0, 0, 0.5], ["O", "6c", 0, 0, 0.2291]], "relaxed_in": "r²SCAN", "starting_structure": "a calculated one, made by putting other elements into a structure from the Materials Project or the Crystallography Open Database and relaxing it with the learned potential PET-OMat"}, "values": {"sites": {"K": {"Vzz_1e21_V_per_m2": -3.84, "asymmetry": 0.0, "Vzz_axis": "along c", "isotope": "39K", "quadrupole_coupling_size_MHz": 5.6, "highest_NQR_line_MHz": 2.8}, "Tb": {"Vzz_1e21_V_per_m2": null}, "O": {"Vzz_1e21_V_per_m2": 0.38, "asymmetry": 0.0, "isotope": "17O", "quadrupole_coupling_size_MHz": 0.233, "highest_NQR_line_MHz": 0.07}}}, "ground_state": {"method": "r²SCAN", "program": "our DFT code", "energy_above_hull_meV_per_atom": 0, "magnetic_order_without_4f_moments": "none"}, "notes_on_the_results": {"notes": ["In 10²¹ V/m², Vzz comes out as +17.1 (asymmetry 0.00) at Tb. That isn't given as a value, since the 4f electrons are frozen as a round shell, which leaves out their own gradient."]}, "run_times": {"this_property": ["Our DFT code, r²SCAN single point with electric field gradients (4 atoms, 578 k-points): 4 s on 4 vCPUs (Intel Xeon)."]}}